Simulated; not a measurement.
{"material": "amorphous Ge₁₉Se₄₇S₂₂Te₁₂", "nominal_atomic_percent": {"Ge": 19.0, "S": 22.0, "Se": 47.0, "Te": 12.0}, "how_its_cells_were_made": "A learned potential (a NEP) cooled 6 melts of about 100 atoms (starting temperature 1200 K) at 0.7 K/ps, under 0.3 GPa, and another, PET-MAD, annealed them. VASP, in r²SCAN+rVV10 without spin, then relaxed each glass's atoms and volume at 0 K. The melts were cooled under a load, which was chosen to bring six trial glasses near their measured densities. So fast a quench leaves more disorder than a real glass has, and the composition may really crystallise or unmix.", "cell": "Number 5 of 6. One cell's values scatter about the glass's.", "atoms_in_the_cell": {"Ge": 19, "S": 22, "Se": 47, "Te": 12}, "structure": {"method": "A learned potential's quench, last relaxed in r²SCAN+rVV10 by our DFT code.", "cubic_cell_side_angstrom": 14.517, "positions_angstrom": {"Ge": [[4.11, 5.77, 3.21], [7.87, 0.72, 9.89], [8.76, 3.95, 11.45], [0.04, 3.63, 8.23], [10.25, 14.28, 12.7], [13.96, 14.15, 3.43], [6.91, 8.28, 13.5], [1.99, 11.65, 9.4], [11.59, 2.4, 13.31], [3.56, 0.98, 14.2], [2.56, 5.14, 8.52], [3.85, 12.48, 12.3], [0.66, 11.54, 6.06], [9.07, 9.2, 10.77], [14.44, 1.14, 0.91], [14.11, 9.47, 7.83], [6.88, 6.44, 1.32], [5.53, 2.9, 11.54], [11.37, 8.93, 2.72]], "S": [[5.25, 4.9, 1.48], [0.51, 1.58, 3.0], [8.38, 13.82, 11.57], [0.38, 10.14, 9.84], [8.33, 9.85, 12.8], [0.86, 5.35, 7.07], [12.85, 4.84, 3.57], [1.85, 12.81, 7.5], [5.03, 14.09, 13.29], [7.65, 6.2, 13.76], [11.91, 0.88, 11.7], [6.21, 8.56, 1.1], [3.83, 10.39, 9.69], [10.01, 7.2, 10.7], [7.65, 2.5, 3.03], [12.44, 10.83, 2.17], [13.12, 13.92, 1.35], [10.04, 4.1, 5.62], [13.1, 11.25, 6.86], [7.37, 2.82, 12.8], [1.48, 0.14, 14.13], [9.09, 9.12, 7.4]], "Se": [[3.31, 12.19, 1.28], [1.92, 13.26, 11.11], [3.54, 2.92, 12.84], [12.0, 8.0, 4.83], [10.42, 10.98, 9.93], [7.47, 9.38, 8.96], [2.7, 1.91, 7.23], [4.53, 4.55, 7.34], [5.31, 11.79, 10.54], [5.05, 13.65, 6.57], [10.93, 12.2, 13.57], [1.37, 9.27, 6.25], [1.88, 6.87, 11.62], [7.94, 6.07, 10.59], [13.83, 6.73, 4.17], [5.66, 6.53, 7.88], [9.03, 9.47, 2.76], [12.49, 4.18, 9.26], [5.28, 5.05, 10.69], [8.63, 7.44, 6.13], [1.12, 12.51, 3.95], [8.64, 5.84, 2.82], [2.82, 7.28, 9.55], [2.51, 4.23, 3.99], [0.34, 1.6, 7.01], [1.64, 3.55, 10.01], [9.33, 5.39, 7.23], [4.34, 10.58, 4.16], [5.03, 8.42, 12.09], [4.22, 1.3, 1.93], [8.92, 3.84, 1.67], [5.54, 1.19, 9.88], [12.3, 14.1, 5.1], [10.74, 4.52, 12.67], [6.6, 0.86, 2.05], [8.37, 13.71, 8.12], [12.26, 3.79, 5.41], [2.74, 7.59, 2.47], [7.25, 14.46, 6.21], [11.59, 7.21, 1.09], [9.25, 2.61, 9.55], [5.94, 6.67, 4.43], [3.37, 10.78, 13.94], [9.97, 1.22, 0.07], [13.55, 3.12, 14.43], [4.83, 7.88, 6.13], [12.41, 7.92, 8.34]], "Te": [[12.36, 8.71, 13.66], [1.71, 6.43, 0.48], [10.37, 0.8, 3.99], [13.31, 6.38, 10.17], [14.18, 10.03, 0.68], [9.44, 13.31, 2.38], [5.63, 11.95, 2.37], [3.99, 6.26, 13.06], [8.56, 11.47, 4.27], [5.39, 11.11, 6.37], [3.56, 2.05, 4.86], [12.29, 11.48, 11.55]]}}, "density": {"method": "The volume that VASP's r²SCAN+rVV10 gave after the learned potential's quench.", "known_error": "It was about 4% under the measured density in 32 chalcogenide glasses and films.", "g_per_cm3": 3.98}, "thermal_conductivity": {"method": "Calculated by the harmonic theory of Allen and Feldman, in r²SCAN+rVV10 without spin, by our plane-wave PAW DFT code. That relaxed the cell's atoms again at its volume, to 0.003 eV/Å, and found its force constants by perturbation theory, at 300 eV and Γ. They were interpolated to 4×4×4 wavevectors, with the long-ranged forces of the Born charges. A mode's diffusivity sums its couplings to the others by the heat flux, and we gave that sum's delta function a Gaussian's standard deviation of 0.42 meV, which is four spacings of the lower half of the modes. The modes have Bose–Einstein statistics, and the structure is frozen at every temperature. Anharmonicity, the long free paths of sound waves, any electrons' heat and a film's interfaces are left out.", "known_error": "It usually reads low, and it failed its check on changes. For about 35 chalcogenide glasses and films at room temperature, it gave a median of about 0.75 of the measured value, and 0.6 to 1.15 for eight in ten. Most bulk selenides read about 0.7, as did Ge₂Sb₂Te₅, the best-measured film, while one laboratory's films and two Te-rich glasses mostly read high. It followed the changes among bulk Ge–Ga–Se glasses, but among like tellurides it did worse than assuming none. Other temperatures are unchecked, and many such glasses soften or crystallise below 600 K.", "cautions": ["Some of these results are doubtful; see the notes after them."], "at_300_k_w_per_m_k": 0.128, "along_x_y_and_z_at_300_k_w_per_m_k": [0.113, 0.116, 0.156], "by_temperature_w_per_m_k": {"100 K": 0.116, "150 K": 0.123, "200 K": 0.126, "250 K": 0.127, "300 K": 0.128, "400 K": 0.129, "500 K": 0.13, "600 K": 0.13}, "notes_on_the_results": {"cautions": ["In this cell, some interpolated modes away from Γ are imaginary, and are left out."]}}, "dielectric_response": {"method": "Perturbation theory in r²SCAN+rVV10 by our DFT code, on one shifted k-point, with the ions' part from the harmonic modes at Γ. One soft mode can dominate that part in a cell.", "known_error": "These weren't checked against measurements, and defect levels in a quenched cell's gap can inflate them. In 99 chalcogenide cells the electronic constant was a median 6% above that of a method in VASP, and the static one 9%.", "electronic_dielectric_constant": 6.74, "static_dielectric_constant": 10.3, "mean_born_charges_e": {"Ge": 2.52, "S": -1.17, "Se": -0.65, "Te": 0.7}}, "run_times": ["r²SCAN+rVV10 relaxation, perturbation theory with a field and Allen–Feldman sums in our DFT code (100 atoms): 1,064 s on 16 vCPUs (AMD EPYC)."]}